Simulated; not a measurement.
{"series": "Knocking H, kicked without its ligands, off α-cristobalite SiO₂(101) with 4.9 single silanols per nm², along the normal, after a modification (6 in the cell, or 3.7 per nm²)", "what_changes": "the modifier, and with it the site", "about": "These values are gathered from the members' own records, and the series may have further members that aren't given here. A pair of members is compared in the methods that have both. The methods disagree on it if two put it in opposite orders, each by more than any stated margin, and it's otherwise too close to tell if one is within that margin. Signs are counted likewise. A percentage is null where the mean size is within the margin. Agreement between methods doesn't show that they're right.", "quantities": [{"quantity": "the least kick that takes it off, in eV", "methods_and_checks": ["Molecular dynamics in r²SCAN in VASP, on few k-points, with each threshold found to within 3%. Where surfaces are compared, each has one site, chosen for its few bonds to the host, and beside a foreign atom if any is. It needn't be the easiest site. A group's atoms all get the same velocity, and the threshold for a recoil of just one of them could be quite different. A sample was searched again in other functionals. Three thresholds in r²SCAN were checked against electron-beam damage. A threshold's largest part is the energy to free an atom, which was checked by 24 elements' cohesive energies, without zero-point or spin–orbit terms. In r²SCAN those are a mean of 0.36 eV (6%) off, and the differences between elements 0.51 eV (25%), of which 94% have the right sign. The three thresholds meet the marks that were set beforehand, and those differences miss theirs, of 20%. Neither check has a surface of this sort, so it's unchecked."], "members": [{"member": "added HCl: H from atom 103, with 1 bond to Cl", "r²SCAN": 5.96}, {"member": "added HF: H from atom 108, with 1 bond to F", "note": "HF leaves. Its own record lists doubts.", "r²SCAN": 3.82, "PBEsol": 6.6, "RPBE": 3.55}]}, {"quantity": "the frozen removal energy, in eV", "methods_and_checks": ["In VASP, on few k-points. The energy to take the kicked atoms far away with every atom frozen, theirs and the slab's, as single points on the r²SCAN structure. The slab and the free atoms are each neutral, and each the lowest that a few starting spins led to. The other methods start from r²SCAN's electronic states, and only rVV10 has long-range dispersion. Nothing relaxes, so it's more than a desorption energy. It can't be measured."], "members": [{"member": "added HCl: H from atom 103, with 1 bond to Cl", "r²SCAN": 4.41, "r²SCAN+rVV10": 4.42, "PBEsol": 4.58, "RPBE": 4.14, "HSE06": 4.49}, {"member": "added HF: H from atom 108, with 1 bond to F", "note": "Its own record lists doubts.", "r²SCAN": 6.21, "r²SCAN+rVV10": 6.23, "PBEsol": 6.37, "RPBE": 5.8, "HSE06": 6.38}], "agreement": {"margin": 0.1, "all methods": {"on_each_member's_sign": {"agree": 2, "disagree": 0}, "on_each_pair's_order": {"agree": 1, "disagree": 0}}, "r²SCAN+rVV10 against r²SCAN": {"on_each_member's_sign": {"agree": 2, "disagree": 0}, "on_each_pair's_order": {"agree": 1, "disagree": 0}, "mean_difference": 0.015, "mean_absolute_difference_as_percent_of_the_mean_size": 0.3, "mean_absolute_difference_in_changes_between_members_as_percent_of_their_mean_size": 0.6}, "PBEsol against r²SCAN": {"on_each_member's_sign": {"agree": 2, "disagree": 0}, "on_each_pair's_order": {"agree": 1, "disagree": 0}, "mean_difference": 0.165, "mean_absolute_difference_as_percent_of_the_mean_size": 3.1, "mean_absolute_difference_in_changes_between_members_as_percent_of_their_mean_size": 0.6}, "RPBE against r²SCAN": {"on_each_member's_sign": {"agree": 2, "disagree": 0}, "on_each_pair's_order": {"agree": 1, "disagree": 0}, "mean_difference": -0.34, "mean_absolute_difference_as_percent_of_the_mean_size": 6.4, "mean_absolute_difference_in_changes_between_members_as_percent_of_their_mean_size": 7.8}, "HSE06 against r²SCAN": {"on_each_member's_sign": {"agree": 2, "disagree": 0}, "on_each_pair's_order": {"agree": 1, "disagree": 0}, "mean_difference": 0.125, "mean_absolute_difference_as_percent_of_the_mean_size": 2.4, "mean_absolute_difference_in_changes_between_members_as_percent_of_their_mean_size": 5.0}}}]}